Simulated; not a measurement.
{"formula": "MgHgSe2", "space_group": "P-4m2", "property": "electric field gradients and quadrupole couplings", "method": {"name": "r²SCAN+rVV10", "program": "dft", "known_error": "These runs use's own PAW data, which differ from the ground state's."}, "notes": ["The gradients are for atoms at rest. Vzz is the tensor's principal value of largest size. A coupling is the size of eQVzz/h, for the isotope's tabulated quadrupole moment Q (Stone, IAEA, INDC(NDS)-0833, 2021).", "Spin–orbit coupling is left out, which can move the gradients at and beside Hg. In our tests it moved some heavy elements' by next to nothing, and Bi's in Bi₂Se₃ by over half.", "We haven't compared a gradient at Hg with measurement, so the known error doesn't cover it.", "The remaining notes are on the crystal's structure and ground state.", "Without spin–orbit coupling, a narrow gap in r²SCAN+rVV10 of a compound of Sb, Te, Hg or Tl can be too wide as well as too narrow."], "caution": "Some of these results are doubtful; see the notes after them.", "structure": {"cell": {"a": 4.298, "c": 5.941}, "sites": [["Mg", "1a", 0, 0, 0], ["Hg", "1c", 0.5, 0.5, 0.5], ["Se", "2g", 0, 0.5, 0.2355]], "relaxed_in": "r²SCAN+rVV10", "starting_structure": "a guess, made by putting other elements into a structure that a learned potential had relaxed, and scaling its cell"}, "values": {"sites": {"Mg": {"Vzz_1e21_V_per_m2": 0.42, "asymmetry": 0.0, "isotope": "25Mg", "quadrupole_coupling_size_MHz": 2.03, "highest_NQR_line_MHz": 0.608}, "Hg": {"Vzz_1e21_V_per_m2": -1.99, "asymmetry": 0.0, "Vzz_axis": "along c", "isotope": "201Hg", "quadrupole_coupling_size_MHz": 18.6, "highest_NQR_line_MHz": 9.3}, "Se": {"Vzz_1e21_V_per_m2": -12.4, "asymmetry": 0.92}}}, "ground_state": {"method": "r²SCAN+rVV10", "program": "dft", "energy_above_hull_meV_per_atom": 37, "magnetic_order": "none"}, "notes_on_the_results": {"notes": ["Where the asymmetry is near 1, Vzz's sign and axis say little."]}, "run_times": {"this_property": ["r²SCAN+rVV10 single point with electric field gradients (4 atoms, 360 k-points): 8 s on 4 vCPUs (Intel Xeon)."]}}